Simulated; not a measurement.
{"step": "Al(C2H5)Cl* → AlCl* + C2H5*", "face": "Al₃Ta(110)", "about": "Part of a network of reactions for the thermal atomic layer deposition of Al3Ta on itself. The slab was cut from the crystal at rev-vdW-DF2's lattice (a = 3.846, c = 8.550 Å), and is 8.1 Å thick, with its lowest 57% of atoms held and Al outermost. In rev-vdW-DF2 it had the lowest surface energy of 23 endings of 9 low-index faces that aren't polar, each in its smallest cell, at chemical potentials midway between those of the film's equilibria with its two neighbouring solids. In rev-vdW-DF2's tests of this slab with Cl, CO and an adatom, a finer k-mesh than the energies' moved an energy of adsorption by up to 0.01 eV (0.7%), a wider cell (where the site was the same) by 0.01 eV (0.6%), and more held layers by 0.04 eV (2.3%), where the percentages are of those energies' mean size.", "method": "Plane-wave PAW DFT in our DFT code. rev-vdW-DF2 made the structures and vibrations, from starts that learned potentials proposed, and r²SCAN+rVV10, optB88-vdW and RPBE are single points on those structures. optB88-vdW is close kin to rev-vdW-DF2, so their agreement shows little, and RPBE has no dispersion, so it binds large fragments too weakly. A star marks what is adsorbed. Each fragment is alone in its cell on a clean face, where a film that grows is crowded and rough. Energies are electronic, with no zero-point energy unless they say so. The slab is Al66Ta18, with its lowest 48 atoms held, in a cell of 1.40 nm² by 25 Å, with a dipole correction. Its k-mesh is 2×2 shifted for structures and 3×3 for energies, which are extrapolated from a Gaussian smearing of 0.2 eV. Each energy had a search for lower electronic states. rev-vdW-DF2's also tested for a magnet, and the other methods have spin only where it found one. Wavenumbers are with the slab held still, so by the reduced mass the stretch of a bond to one of its atoms is too low, by up to about half where that atom is much the lighter. Reactants and products are each at their lowest found, and apart, from runs that aren't among those timed here. Atoms count as bonded within 1.22 times the sum of their covalent radii plus 0.1 Å, and hollows of different stacking aren't told apart.", "search": "The learned potential PET-MAD began 18 scans and 40 guesses with the bonds half made, and refined the lowest, which it also tried at 24 other places. Another learned potential climbed from 32 copies of the lowest tops. DFT tried 3 of the lowest paths, and a lower one may exist. Moves between sites and conformers are taken to be faster than the step. One calculator jumped between all these structures, which is the likely cause of any warning on its trajectory's energy.", "known_errors": ["Against 15 barriers of small molecules on Ru, Rh, Ir and NiAl, derived from measurements (three are those of functionals that match molecular beams, one of them RPBE), the mean absolute error was 0.41 eV (46% of the mean size) in rev-vdW-DF2, 0.50 (55%) in r²SCAN+rVV10, 0.35 (39%) in optB88-vdW and 0.16 (18%) in RPBE. On average rev-vdW-DF2 put the 7 from the gas 0.56 eV (77%) too low, the 5 splittings on the surface 0.29 eV (31%) too low and the 3 recombinations 0.28 eV (22%) too high. In rev-vdW-DF2, 29 differences between them of over 0.2 eV (0.87 on average) were 58% off, and 86% had the right sign. So rev-vdW-DF2 missed our pass mark (0.2 eV and 25%, with differences under 50% off and 85% right in sign). RPBE met it. Trends between faces are barely tested. No measured case had a halogen, a precursor or a large ligand, or was on Mo or a silicide.", "In all 26 whole reactions that were checked against tabulated enthalpies (of metal halides, carbonyls and RuO₄), all four methods put the way from the gaseous precursor to the film too far uphill, by a mean 1.6 to 1.9 eV a molecule (47% to 57% of the mean size). Their spread doesn't show this error, and how it's shared among the steps is unknown.", "A random 162 steps were searched again on PET-MAD alone, about three times as hard and from another seed. In rev-vdW-DF2 its top was over 0.1 eV lower (about 14% of a typical barrier) in 24, and that much higher in 11. Only 10 of the lower ones were converged saddles that lead to the products, and those were at most 0.5 eV lower.", "As a test of the program alone, VASP made r²SCAN+rVV10 single points on the same structures for 1099 steps of smaller fragments without spin. Its barriers differed from our DFT code's by a mean 0.004 eV (0.6% of their mean size), and by at most 0.03."], "outcome": "On the lowest proposed path DFT found no saddle, and its products relaxed straight back to the reactants. The path may rise further, so the barrier is a lower bound for it. The top is no stationary point: DFT relaxed it with its reacting coordinates held where PET-MAD's path was highest, and with springs on any other bond within the adsorbate that was about to part.", "top_above_the_reactants_eV": {"r²SCAN+rVV10": 0.61, "RPBE": 0.59}, "reaction_energy_eV": {"rev-vdW-DF2": 0.65, "r²SCAN+rVV10": 0.77, "optB88-vdW": 0.62, "RPBE": 0.56, "range": "0.21 eV, 32% of their mean size (0.15 eV without RPBE)", "signs": "agree"}, "rates": {"about": "By transition-state theory, at kT/h over the highest in free energy of the top and the two sides, with no tunnelling, diffusion or count of equivalent paths. Where two fragments meet, a constant is per site, and is to be multiplied by both coverages. The adsorbate's atoms vibrate harmonically on a rigid slab, with imaginary modes and those under 50 cm⁻¹ raised to that, which understates the entropy of what is loosely bound.", "°C": [200, 300, 400], "forward": {"rev-vdW-DF2_zero_point_change_to_the_top_eV": -0.02, "rev-vdW-DF2_prefactor_over_the_top_at_300_°C_per_s": "2.1e+12", "log10_rate_constant_per_s": {"rev-vdW-DF2": [6.4, 7.5, 8.2], "r²SCAN+rVV10": [5.1, 6.6, 7.6], "optB88-vdW": [6.4, 7.5, 8.2], "RPBE": [6.2, 7.3, 8.0], "range": [1.3, 0.9, 0.6], "range_without_RPBE": [1.3, 0.9, 0.6]}}, "backward": {"rev-vdW-DF2_zero_point_change_to_the_top_eV": -0.01, "rev-vdW-DF2_prefactor_over_the_top_at_300_°C_per_s": "1.3e+12", "log10_rate_constant_per_s": {"rev-vdW-DF2": [13.0, 12.8, 12.7], "r²SCAN+rVV10": [13.0, 13.1, 13.1], "optB88-vdW": [12.6, 12.6, 12.5], "RPBE": [11.8, 11.9, 11.9], "range": [1.2, 1.2, 1.2], "range_without_RPBE": [0.4, 0.5, 0.6]}}}, "in_rev-vdW-DF2": {"apart": {"Al(C2H5)Cl*": "Al to 4 Al and 1 Ta; Cl to 1 Al", "AlCl*": "Al to 4 Al and 1 Ta", "C2H5*": "C to 1 Al"}, "along_the_path": {"before": {"eV_against_the_top_on_the_structures_mesh": -0.55, "parting_Al1–C2_Å": 1.98, "bonded": "Al to 4 Al and 1 Ta; Cl to 1 Al"}, "top": {"eV_against_the_top_on_the_structures_mesh": 0.0, "parting_Al1–C2_Å": 2.92, "bonded": "Al to 4 Al and 1 Ta; C to 1 Al"}}, "at_the_top": {"bonds_to_the_slab_Å": {"Al1–Ta(s)": [2.55], "Al1–Al(s)": [2.88, 2.89, 2.9, 2.98], "C2–Al(s)": [2.06]}, "own_bonds_Å": {"C2–H3": 1.11, "C2–H4": 1.11, "C2–C5": 1.53, "C5–H6": 1.1, "C5–H7": 1.1, "C5–H8": 1.1, "Al1–Cl9": 2.12}, "bader_charge_e": -0.66, "bader_charges_e": {"Al1": 0.88, "C2": -0.67, "H3": -0.01, "H4": -0.03, "C5": 0.03, "H6": -0.0, "H7": -0.02, "H8": -0.03, "Cl9": -0.81}, "work_function_eV": {"clean": 4.01, "with_it": 4.2}, "d_band_centre_of_the_bonded_atoms_when_clean_eV": 0.47, "largest_move_of_a_slab_atom_Å": 0.32, "wavenumbers_cm-1": "12i 34 62 76 86 115 156 193 207 234 405 532 558 875 926 975 1152 1198 1360 1392 1423 1443 2885 2899 2918 2952 2966", "structure_Å": "Al1 0.00 0.00 1.31; C2 1.49 -2.29 2.36; H3 2.48 -2.76 2.54; H4 1.55 -1.33 2.91; C5 0.38 -3.17 2.96; H6 0.53 -3.34 4.04; H7 0.35 -4.16 2.46; H8 -0.62 -2.72 2.84; Cl9 -0.63 0.43 3.29; Ta(s) 0.09 0.02 -1.24; Al(s) 1.53 -2.23 0.29; Al(s) -1.29 2.23 -0.03; Al(s) -1.31 -2.17 -0.05; Al(s) 1.50 2.22 0.00"}}, "notes": ["In rev-vdW-DF2, r²SCAN+rVV10, optB88-vdW the top lies below the reactants or the products, so the barrier is only the rise to the higher of those."], "run_times": ["a search for a fragment's poses with the learned potential PET-MAD (93 atoms): 607 s on 16 vCPUs (AMD EPYC).", "a search for a step's saddles with the learned potential PET-MAD (93 atoms): 614 s on 16 vCPUs (AMD EPYC).", "rev-vdW-DF2 search for a saddle and its ends in our DFT code, with the learned potential PET-MAD choosing the steps, 2 runs (93 atoms): 479 to 1,075 s each on 16 vCPUs (AMD EPYC).", "rev-vdW-DF2 relaxation of a slab in our DFT code (84 atoms): 35 s on 16 vCPUs (AMD EPYC).", "rev-vdW-DF2 single point on a slab in our DFT code, with a search for lower electronic states, 3 runs (84 to 93 atoms): 18 to 240 s each on 16 vCPUs (AMD EPYC).", "r²SCAN+rVV10 single point on a slab in our DFT code, with a search for lower electronic states, 2 runs (84 to 93 atoms): 126 to 203 s each on 16 vCPUs (AMD EPYC, Intel Xeon).", "optB88-vdW single point on a slab in our DFT code, with a search for lower electronic states, 2 runs (84 to 93 atoms): 29 to 180 s each on 16 vCPUs (AMD EPYC, Intel Xeon).", "RPBE single point on a slab in our DFT code, with a search for lower electronic states, 2 runs (84 to 93 atoms): 28 to 34 s each on 16 vCPUs (AMD EPYC).", "searches for saddles and their ends with a learned potential, and not DFT (93 atoms): 41 s on one shared H100.", "rev-vdW-DF2 force constants of an adsorbate by finite differences in our DFT code, 2 runs (93 atoms): 508 to 519 s each on 16 vCPUs (AMD EPYC)."]}